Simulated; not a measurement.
{"formula": "TiPd8Sb2", "space_group": "Immm", "property": "relaxed structure and formation energy", "method": {"name": "r²SCAN", "program": "dft", "known_error": "On alloys and other crystals with few anions or none in our tests, it missed measured formation enthalpies by 0.05 eV per atom and volumes by 1.5% on average. Its competing phases and elements may have used any of our builds. Put on one zero, their energies agreed within 0.13 meV per atom in nine of ten, but about one magnetic run in fifty ended in another state."}, "notes": ["A learned potential took the relaxation's first steps, and DFT finished it. No distortion of lower symmetry was looked for, except any that an order of spins or orbitals brings, so the crystal may be unstable against one.", "The values with spin–orbit coupling rest on a further run, with no atom moved. All the others leave it out.", "The hull is built from a list of measured and predicted phases of these elements, in the same method. Most of those were relaxed by a learned potential and then loosely by DFT, which in a few left the potential's cell as it was.", "In our tests the cohesive energies of 22 transition metals missed by 0.4 eV per atom on average, and a compound carries its elements' errors in proportion.", "The states at the Fermi level are averaged over about 0.1 eV.", "A label such as Pd1 counts that element's sites, in the structure's order.", "The formation energy is relative to ω-Ti (lower in r²SCAN than its usual form), fcc Pd (ferromagnetic in r²SCAN, unlike the real metal; the moments lower that metal by about 10 meV per Pd atom) and rhombohedral Sb.", "Our list of phases has no other structure of this formula, so none was compared."], "values": {"formation_energy_eV_per_atom": -0.495, "energy_above_hull_meV_per_atom": 30, "cohesive_energy_eV_per_atom": 4.37, "band_gap_eV": 0.0, "states_at_fermi_level_per_eV_per_atom": 0.3, "unenhanced_sommerfeld_coefficient_mJ_per_K2_per_mol_of_atoms": 0.71, "density_g_per_cm3": 10.46, "volume_Å3_per_atom": 16.49, "magnetic_order": "none", "formation_energy_with_spin_orbit_eV_per_atom": -0.489, "band_gap_with_spin_orbit_eV": 0.0, "states_at_fermi_level_with_spin_orbit_per_eV_per_atom": 0.3, "dimensions_of_bonding": 3, "is_polar": false, "nearest_neighbours_Å": {"Ti–Pd": 2.66, "Pd–Sb": 2.68}, "neighbours": {"Ti": "12 Pd (4 at 2.66, 4 at 2.78 and 4 at 2.88 Å) [cuboctahedron]", "Pd1": "2 Sb at 2.68 Å, 7 Pd (2 at 2.73, 4 at 2.82 and 1 at 3.33 Å) and 2 Ti at 2.88 Å", "Pd2": "2 Ti at 2.66 Å, 8 Pd (2 at 2.73, 4 at 2.79 and 2 at 2.94 Å) and 2 Sb at 2.97 Å [cuboctahedron]", "Pd3": "3 Sb (2 at 2.69 and 1 at 2.78 Å), 1 Ti at 2.78 Å and 7 Pd at 2.79 to 2.94 Å", "Sb": "10 Pd at 2.68 to 2.97 Å"}, "shortest_distances_of_other_pairs_Å": {"Ti–Sb": 3.97, "Ti–Ti": 3.99, "Sb–Sb": 3.99}, "lowest_mixture_of_other_formulas": [{"formula": "Pd8Sb3", "space_group": "R-3c", "share_of_atoms": 0.638, "formation_energy_eV_per_atom": -0.45, "structure_is_from": "the Materials Project"}, {"formula": "TiPd3", "space_group": "P6_3/mmc", "share_of_atoms": 0.34, "formation_energy_eV_per_atom": -0.658, "structure_is_from": "the Materials Project"}, {"formula": "Ti3Pd4Sb4", "space_group": "I-42m", "share_of_atoms": 0.021, "formation_energy_eV_per_atom": -0.656, "structure_is_from": "OQMD"}], "energy_above_that_mixture_meV_per_atom": 30}, "structure": {"cell": {"a": 3.989, "b": 7.489, "c": 12.148}, "sites": [["Ti", "2a", 0, 0, 0], ["Pd", "4h", 0, 0.222, 0.5], ["Pd", "4j", 0.5, 0, 0.1451], ["Pd", "8l", 0, 0.2594, 0.1633], ["Sb", "4i", 0, 0, 0.3268]], "relaxed_in": "r²SCAN", "before_relaxation": {"source": "a calculated one from the Alexandria database", "space_group": "Immm", "cell": {"a": 4.044, "b": 7.523, "c": 12.222}, "sites": [["Ti", "2a", 0, 0, 0], ["Pd", "4h", 0, 0.2184, 0.5], ["Pd", "4j", 0.5, 0, 0.144], ["Pd", "8l", 0, 0.2609, 0.1628], ["Sb", "4i", 0, 0, 0.3247]]}}, "notes_on_the_results": {"notes": ["No lower state came from starting with parallel or opposed spins."]}, "run_times": {"relaxation_and_ground_state": ["The learned potential PET-MAD, first guess at the structure, which DFT may not use (11 atoms): 13 s on 4 vCPUs (AMD EPYC).", "r²SCAN single point, 8 runs (11 atoms): from 8 s (192 k-points, light settings) to 27 s (540 k-points) on 4 vCPUs (AMD EPYC), summing to 2.0 min.", "r²SCAN single point, 4 runs (22 atoms, spin-polarised, light settings): from 21 s (96 k-points) to 26 s (144 k-points) on 16 vCPUs (AMD EPYC), summing to 93 s.", "r²SCAN relaxation (11 atoms, 225 k-points, 6 steps): 13 s on 16 vCPUs (AMD EPYC).", "r²SCAN single point with band energies (11 atoms, 288 k-points, bands at 192 k-points): 19 s on 16 vCPUs (AMD EPYC).", "r²SCAN single point with density of states (11 atoms, 128 k-points, 1,024-point k-mesh for the density of states): 12 s on 16 vCPUs (AMD EPYC).", "r²SCAN+SOC single point with density of states (11 atoms, 128 k-points, 1,024-point k-mesh for the density of states): 32 s on 16 vCPUs (AMD EPYC).", "Together these used 54 vCPU-minutes."]}}